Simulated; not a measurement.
{"formula": "AlCr2S4", "space_group": "Fd-3m", "property": "plasma frequency and Fermi velocity", "method": {"name": "r²SCAN", "program": "The DFT code and BoltzTraP2 26.3.1", "known_error": "In our tests on 28 metals, its plasma frequencies missed the measured ones by 13% in the median and were mostly too high, most of all in the magnets Fe and FeSn, at 1.7 and 2.6 times the measured."}, "notes": ["BoltzTraP2 interpolated the bands from 45 irreducible k-points. The sums over the Fermi surface are at 300 K, without spin–orbit coupling. The plasma frequency is Drude's, unscreened. All electrons are taken to have one mean free path λ, which isn't calculated. Correlations that make electrons heavier are left out.", "These are the figures of the magnetic order that is given, and can change much with that order.", "The remaining notes are on the crystal's structure and ground state.", "Without a U, r²SCAN can turn an insulating sulfide or selenide with moments into a metal, as r²SCAN did GaV₄S₈ in our tests, though most such metals had no gap in HSE06 either.", "r²SCAN can give a metal moments that are too large, or that the real one lacks, and can choose the wrong order."], "caution": "The crystal's structure or ground state is in some doubt; see the notes after the results.", "structure": {"origin_choice": 2, "cell": {"a": 10.044}, "sites": [["Al", "8a", 0.125, 0.125, 0.125], ["Cr", "16d", 0.5, 0.5, 0.5], ["S", "32e", 0.2563, 0.2563, 0.2563]], "relaxed_in": "r²SCAN", "starting_structure": "a calculated one from the Alexandria database"}, "values": {"plasma_frequency_eV": 2.57, "rms_fermi_velocity_1e5_m_per_s": 3.27, "resistivity_times_mean_free_path_1e-16_ohm_m2": 25.9, "spin_polarisation_of_current_percent": 67}, "ground_state": {"method": "r²SCAN", "program": "dft", "energy_above_hull_meV_per_atom": 28, "magnetic_order": "ferromagnetic", "kind_of_order_is_decided_in_this_method": false}, "notes_on_the_results": {"notes": ["The mean plasma frequency is 2.35 eV for the majority spin and 1.04 eV for the minority spin, which add in squares. In these sums the two spins have 0.40 and 0.03 states per eV and atom, with root-mean-square velocities of 3.11 and 4.88 × 10⁵ m/s. With one relaxation time, the current's spin polarisation is 67%, in favour of the majority spin.", "The remaining notes are on the crystal's structure and ground state.", "The magnetic order is undecided, since the lowest states are too close to rank with confidence."]}, "run_times": {"this_property": ["r²SCAN single point with band energies, 3 runs (14 atoms, 7×7×7 k-mesh, spin-polarised): from 11 s (bands at 20 k-points) to 42 s (bands at 320 k-points) on 16 vCPUs (AMD EPYC), summing to 67 s.", "BoltzTraP2, band interpolation and Boltzmann transport, 2 runs (14 atoms, 10 bands): 6 s (20 irreducible k-points) and 6 s (45 irreducible k-points) on 4 vCPUs (AMD EPYC).", "Together these used 19 vCPU-minutes."]}}